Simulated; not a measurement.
{"formula": "CaAu2Sb", "space_group": "Pmmm", "property": "orbital make-up of the electronic states", "method": {"name": "r²SCAN, with Löwdin's projections of the states", "program": "our DFT code", "known_error": "In our tests on 61 crystals, our DFT code and VASP agreed within 0.05 eV on a centre and 1 point on a share nine times in ten, but another choice of orbitals often changes a share by 10 to 60% of itself, and typically moves a centre by 0.1 eV, or by 0.3 for an early metal's d and 0.7 for a metal's p."}, "notes": ["Our DFT code projects the states on free atoms' orbitals, made orthogonal by Löwdin's method, and our own script averages over energy, so counts and shares are approximate.", "A shell's centre is the mean energy of the middle 80% of its filled states, over all its element's atoms, and its marks are the means around their 10% and 90% points. Its count includes its share of the bonds, so a formally empty shell has one too.", "Energies are from the Fermi level, and states are counted down to −12 eV, or −17 for Sb 5s and Sb 5p. A shell may have gaps between its marks, so its centre is a mean and needn't be a level. Weight in a distant band can pull a mark far out, and the centre too.", "Densities of states are of both spins, and are converged to about 5%, except beside narrow peaks and in dips. Those at the Fermi level are averaged over about 0.1 eV, so beside a steep edge they take in its tail.", "The rest of the states lies in shells that aren't named, such as most elements' outer s, or in no orbital, as between the atoms. Most metals' empty p shells aren't projected on, so their neighbours' counts and shares take in part of that weight.", "The empty d shell of Ca is projected on for the shares, and not for the counts.", "The d shell of Ca is wide enough to take in part of the neighbours' states, so its weight at the Fermi level can be too high.", "These states are calculated without spin–orbit coupling, which would split Au 5d and Sb 5p."], "structure": {"cell": {"a": 3.467, "b": 4.711, "c": 5.707}, "sites": [["Ca", "1a", 0, 0, 0], ["Au", "2t", 0.5, 0.5, 0.2358], ["Sb", "1d", 0.5, 0, 0.5]], "relaxed_in": "r²SCAN", "starting_structure": "a calculated one from the Alexandria database"}, "values": {"filled_shells": {"Au 5d": {"electrons_per_atom": 9.8, "centre_eV": -4.58, "lower_mark_eV": -5.8, "upper_mark_eV": -3.2}, "Sb 5s": {"electrons_per_atom": 1.8, "centre_eV": -9.56, "lower_mark_eV": -11.0, "upper_mark_eV": -3.2}, "Sb 5p": {"electrons_per_atom": 4.0, "centre_eV": -3.2, "lower_mark_eV": -6.3, "upper_mark_eV": -0.7}}, "states_at_the_fermi_level_per_eV_per_atom": 0.21, "mean_states_per_eV_per_atom_in_ranges_from_the_fermi_level": {"−1.5 to 0 eV": 0.34, "−0.3 to 0 eV": 0.24, "0 to 0.3 eV": 0.22, "0 to 1.5 eV": 0.34}, "shares_at_the_fermi_level_percent": {"Sb 5p": 41, "Ca 3d": 18, "Au 5d": 11, "Sb 5s": 3, "the rest": 27}, "states_at_the_fermi_level_per_eV_per_atom_of_its_element": {"Ca 3d": 0.15, "Au 5d": 0.047, "Sb 5s": 0.028, "Sb 5p": 0.35}}, "ground_state": {"method": "r²SCAN", "program": "our DFT code", "energy_above_hull_meV_per_atom": 95, "magnetic_order": "none"}, "notes_on_the_results": {"notes": ["Within 1.5 eV of the Fermi level the density of states, per eV and atom and averaged over about 0.1 eV, is highest (0.44) at +1.25 eV. Within 1.5 eV of the Fermi level it is lowest (0.21) at the Fermi level."]}, "run_times": {"this_property": ["Our DFT code, r²SCAN single point with density of states, 2 runs (4 atoms, 480 k-points, 3,192-point k-mesh for the density of states): 45 s each on 4 vCPUs (Intel Xeon).", "Of these, the runs added for the analysis of the shells (methods run: r²SCAN) used 3.0 vCPU-minutes.", "Of these, the runs added for the analysis of the Fermi level (methods run: r²SCAN) used 3.0 vCPU-minutes.", "A calculation may also rest on runs that weren't added for it."]}}